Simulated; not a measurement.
{"formula": "MnNiCu2", "space_group": "I-4m2", "property": "optical response and colour of a metal", "method": {"name": "r²SCAN", "program": "dft", "known_error": "In our tests on 21 metals, its reflectance near 633 nm missed the measured one by 4 percentage points in the median, but by 19 to 28 in copper, TiN and AuAl₂, and in an earlier test by 38 in VN."}, "notes": ["The spectrum is that of independent particles, without local fields or spin–orbit coupling. The free electrons' damping isn't calculated, but taken as 0.1 eV. The transitions between bands are smeared by 0.1 eV, and their lifetimes, which would smooth peaks and dips, are left out.", "A reflectance is a flat surface's at normal incidence, and the colour is that of its mirror reflection in daylight. They and ε are means over polarisations. The film is free-standing and has that mean ε, and the sunlight is AM1.5G. The sphere is far smaller than the wavelength, and a value for a range is a mean over photon energy. The dip is the lowest clear local minimum from 390 to 750 nm, and its place is only rough.", "r²SCAN puts the filled d bands of Cu too high, so any transitions from them begin too low, in a true metal by some tenths of an eV. These are the figures of the magnetic order that is given, and can change much with that order. The plasma energy and colour can be far off if the moments are false.", "The lowest plasmon is taken as the first energy at which ε₁ rises through zero with an ε₂ under 2, or under 5 if that zero is sharp. The strongest peak of energy loss can lie far higher. Over 8 eV ε₁ often grazes zero, so the plasmon can be many eV wide, and another zero could have counted. Its energy hasn't been tested against measurement.", "The remaining notes are on the crystal's structure and ground state.", "r²SCAN can give a metal moments that are too large, or that the real one lacks, and can choose the wrong order."], "caution": "The crystal's structure or ground state is in some doubt; see the notes after the results.", "structure": {"cell": {"a": 3.632, "c": 7.152}, "sites": [["Mn", "2a", 0, 0, 0], ["Ni", "2c", 0, 0.5, 0.25], ["Cu", "2b", 0, 0, 0.5], ["Cu", "2d", 0, 0.5, 0.75]], "relaxed_in": "r²SCAN", "starting_structure": "a calculated one from the Alexandria database"}, "values": {"unscreened_plasma_energy_of_free_electrons_eV": 6.33, "least_unscreened_plasma_energy_over_polarisations_eV": 6.01, "polarisation_of_plasmon_and_onset": "along c", "lowest_plasmon_eV": 11.24, "interband_onset_eV": null, "reflectance_percent": {"450 nm": 53, "550 nm": 57, "633 nm": 55, "650 nm": 56}, "permittivity_at_633_nm": {"ε1": -2.7, "ε2": 18}, "dip_in_reflectance": {"wavelength_nm": 490, "reflectance_percent": 51}, "interband_ε2": {"0.5 eV": 5.9, "0.75 eV": 4.9, "1 eV": 17, "1.25 eV": 28, "1.5 eV": 23, "2 eV": 18, "3 eV": 14, "5 eV": 6.7}, "plasmonic_quality_−ε1/ε2_at_633_nm": 0.15, "colour_CIELAB": {"L*": 79, "a*": -1, "b*": 3, "C*": 3}, "sunlight_absorbed_by_an_opaque_piece_percent": 38, "daylight_through_a_10_nm_film_percent": 24, "width_of_hyperbolic_range_eV": 0.0, "absorption_of_a_small_sphere_in_water_um2_per_um3": {"400 to 700 nm": 16, "700 to 1350 nm": 5.8}, "mean_interband_ε2_from_800_to_2500_nm": 16}, "ground_state": {"method": "r²SCAN", "program": "dft", "energy_above_hull_meV_per_atom": 65, "magnetic_order": "ferromagnetic", "kind_of_order_is_decided_in_this_method": false}, "notes_on_the_results": {"notes": ["The free electrons' plasma energy is 6.33 eV (6.0 across c and 6.9 along c). The plasmon is given for light polarised along c, where the crystal conducts best. That polarisation's ε₁ first rises through zero at 1.98 eV, but with an ε₂ of 17 that is too damped to count as a plasmon. The lowest zero that is sharp, or has little loss, is the plasmon at 11.24 eV.", "Up to 8 eV, the mean ε₂ of the transitions between bands has a local peak of 28 at 1.3 eV. For light polarised along c, the ε₂ of the transitions between bands is already over 1 at 0.3 eV, the lowest energy that is looked at, so no onset is given. A clear window, in which it stays under 1 just above the plasmon, is looked for only where the plasmon lies under 5 eV.", "At 633 nm, depending on the polarisation, it reflects 57% across c and 51% along c, a contrast of 6 points.", "The absorption of a small sphere of it in water has no strong, clear peak between 0.5 and 5 eV, but rises to 71 μm² per μm³ by 5 eV. The sphere's plasmon needs ε₁ near −3.5 and a small ε₂.", "From 1.99 eV to 2.13 eV, ε₁ is negative for one polarisation and positive for another, and that is the widest of several such stretches. But to count as hyperbolic it has to be larger in size than ε₂ in both, and no such range is 0.05 eV wide. Within that stretch it comes nearest at 2.08 eV, where ε is −3.3 + 19i across c and 0.50 + 19i along c.", "The remaining notes are on the crystal's structure and ground state.", "The magnetic order is undecided, since the lowest states are too close to rank with confidence."]}, "run_times": {"this_property": ["r²SCAN single point with independent-particle optics (4 atoms, 4,500 k-points, 2,250-point k-mesh for the optics, 66 bands, k·p interpolation between the k-points, spin-polarised): 2.8 min on 4 vCPUs (AMD EPYC)."]}}